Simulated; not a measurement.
{"material": "amorphous Zn₇₃Mg₂₇ oxide", "family": "amorphous oxide semiconductors", "design": {"base": "Zn", "second": "Mg", "second_percent": 27, "third": null, "third_percent": 0, "fourth": null, "fourth_percent": 0}, "nominal_atomic_percent": {"Mg": 13.5, "O": 50.0, "Zn": 36.5}, "method": "The learned potential PET-MAD-S 1.6 cooled 6 melts of about 100 atoms (starting temperature 2500 to 2800 K) at 55 to 160 K/ps, with its pressure corrected to DFT's, to 45% of their starting temperature, and then to 300 K in a few ps. r²SCAN+rVV10 then relaxed each glass's atoms and volume at 0 K. Springs kept the hot anions from pairing. So fast a quench leaves more disorder than a real glass has, and the composition may really crystallise or unmix. VASP then calculated the cells in r²SCAN+rVV10 at one k-point, without spin. A cell counts as relaxed if no force is over 0.15 eV/Å. A learned potential proposes how the ions follow a strain or a field, and directions in which it slides are pinned. That can leave one cell's modulus a fifth too high. The moduli are Voigt's averages, an upper bound. Neighbours are counted within 1.32 times the cation's usual distance to its three nearest anions, and their means are over the cations. The mean bond length averages each kind of bond's median. The formation energy is from the elements' crystals and molecules, whose runs had their own cutoff and k-meshes, with no correction. The electrons' responses are plain r²SCAN's. ε∞ is from our DFT code, by perturbation theory on a 3×3×3 mesh, with the cells as VASP had relaxed them. The ions' part of κ is VASP's, with Born charges from a finite field at one k-point. The spectrum is VASP's, of independent electrons on a 3×3×3 mesh, with the empty bands raised by HSE06's shift. Tauc's line is fitted where α is 30,000 to 200,000 per cm, and no gap is given where it ends well below the cells' lowest transitions. The index is at 633 nm, from our DFT code's ε∞, with that spectrum's dispersion.", "check_against_measurements": {"summary": "Against measurements on dense films and bulk glasses of oxides and oxynitrides, this method's mean error, and its root-mean-square error in a change, were: density 1% low and 5% (45 cases); Young's modulus 18% low and 21% (29 cases); index 1% high and 3% (34 cases); dielectric constant κ 3% low and 37% (76 cases); Tauc gap 13% low and 23% (31 cases, and 1 with no value). Over amorphous materials of all sorts, they were 1% high and 2% for 50 bond lengths, and 1% high and 13% for 53 coordination numbers. No formation energy or thermal conductivity was compared. Those cases had ε∞ from VASP's finite field at one k-point, so the index and κ with our DFT code's ε∞ haven't been compared with measurements.", "properties": {"density": {"bar": "met", "least_change_taken_as_resolved": "12%"}, "Young's modulus": {"bar": "missed, with an error in a change of 21% (23% among films), against a bar of 11% and 64% for predicting no change", "least_change_taken_as_resolved": "26%"}, "refractive index": {"bar": "missed, with an error in a change of 4.1% among films, against a bar of 3.5% and 19% for predicting no change", "least_change_taken_as_resolved": "7%"}, "dielectric constant κ": {"bar": "missed, with an error in a change of 37% (45% among films), against a bar of 15% and 90% for predicting no change", "least_change_taken_as_resolved": "57%"}, "mean bond length": {"bar": "missed, with an error in a change of 2.7% among films, against a bar of 2% and 22% for predicting no change", "least_change_taken_as_resolved": "4%"}, "mean coordination number": {"bar": "missed, with an error in a change of 13% (15% among films), against a bar of 10% and 69% for predicting no change", "least_change_taken_as_resolved": "17%"}}}, "density_g_per_cm3": {"mean": 4.795, "standard_error": 0.029, "cells": 6}, "youngs_modulus_gpa": {"mean": 95.647, "standard_error": 2.022, "cells": 6}, "refractive_index": {"mean": 2.005, "standard_error": 0.009, "cells": 4}, "static_dielectric_constant": {"mean": 11.084, "standard_error": 0.245, "cells": 4}, "mean_coordination": {"mean": 4.103, "standard_error": 0.035, "cells": 6}, "mean_bond_length_angstrom": {"mean": 1.981, "standard_error": 0.004, "cells": 6}, "formation_energy_ev_per_atom": {"mean": -1.865, "standard_error": 0.007, "cells": 6}, "reuss_lower_bound_on_youngs_modulus_gpa": 87.759, "neighbours": {"Mg": {"O": {"number": 4.481, "median_distance_angstrom": 1.998}}, "O": {"Mg": {"number": 1.21, "median_distance_angstrom": 1.998}, "Zn": {"number": 2.893, "median_distance_angstrom": 1.974}}, "Zn": {"O": {"number": 3.963, "median_distance_angstrom": 1.974}}}, "notes_on_the_results": {"remarks": ["1 of the 6 melts showed Bragg peaks at first, and ended amorphous only when cooled again, faster.", "HSE06's highest filled and lowest empty levels at Γ, which may be a defect's, lie 2.63, 2.87, 2.66, 2.71 eV apart in the cells. It puts the six levels on each side of the gap 1.26 eV further apart, on average, than r²SCAN does.", "No Tauc gap is given, since the fitted line ends below the cells' lowest transitions.", "The cells' own indices are 2.020, 2.006, 1.979, 2.014, and those cells' mean density is 4.791 g/cm³."]}, "run_times": ["r²SCAN response to a field in our DFT code, 4 runs (98 to 102 atoms): 24 to 28 s each on one H100."]}